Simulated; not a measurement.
{"formula": "LaMg2InSn", "space_group": "I4mm", "property": "optical response and colour of a metal", "method": {"name": "r²SCAN", "program": "dft", "known_error": "In our tests on 21 metals, its reflectance near 633 nm missed the measured one by 4 percentage points in the median, but by 19 to 28 in copper, TiN and AuAl₂, and in an earlier test by 38 in VN."}, "notes": ["The spectrum is that of independent particles, without local fields or spin–orbit coupling. The free electrons' damping isn't calculated, but taken as 0.1 eV. The transitions between bands are smeared by 0.1 eV, and their lifetimes, which would smooth peaks and dips, are left out.", "A reflectance is a flat surface's at normal incidence, and the colour is that of its mirror reflection in daylight. They and ε are means over polarisations. The film is free-standing and has that mean ε, and the sunlight is AM1.5G. The sphere is far smaller than the wavelength, and a value for a range is a mean over photon energy.", "r²SCAN misplaces the f levels of La, so the transitions from or to them are unreliable.", "The lowest plasmon is taken as the first energy at which ε₁ rises through zero with an ε₂ under 2, or under 5 if that zero is sharp. The strongest peak of energy loss can lie far higher. Over 8 eV ε₁ often grazes zero, so the plasmon can be many eV wide, and another zero could have counted. Its energy hasn't been tested against measurement."], "structure": {"cell": {"a": 4.603, "c": 12.565}, "sites": [["La", "2a", 0, 0, 0], ["Mg", "4b", 0, 0.5, 0.2476], ["In", "2a", 0, 0, 0.3828], ["Sn", "2a", 0, 0, 0.6052]], "relaxed_in": "r²SCAN", "starting_structure": "a calculated one from the Open Quantum Materials Database"}, "values": {"unscreened_plasma_energy_of_free_electrons_eV": 3.49, "least_unscreened_plasma_energy_over_polarisations_eV": 3.08, "polarisation_of_plasmon_and_onset": "along c", "lowest_plasmon_eV": 11.95, "interband_onset_eV": null, "reflectance_percent": {"450 nm": 51, "550 nm": 53, "633 nm": 53, "650 nm": 53}, "permittivity_at_633_nm": {"ε1": 0.27, "ε2": 20}, "interband_ε2": {"0.5 eV": 71, "0.75 eV": 29, "1 eV": 19, "1.25 eV": 23, "1.5 eV": 23, "2 eV": 19, "3 eV": 14, "5 eV": 5.8}, "colour_CIELAB": {"L*": 78, "a*": -1, "b*": 1, "C*": 2}, "sunlight_absorbed_by_an_opaque_piece_percent": 44, "daylight_through_a_10_nm_film_percent": 24, "width_of_hyperbolic_range_eV": 0.0, "absorption_of_a_small_sphere_in_water_um2_per_um3": {"400 to 700 nm": 16, "700 to 1350 nm": 6.2}, "mean_interband_ε2_from_800_to_2500_nm": 29}, "ground_state": {"method": "r²SCAN", "program": "dft", "energy_above_hull_meV_per_atom": 26, "magnetic_order": "none"}, "notes_on_the_results": {"notes": ["The free electrons' plasma energy is 3.49 eV (3.1 across c and 4.2 along c). The plasmon is given for light polarised along c, where the crystal conducts best. That polarisation's ε₁ first rises through zero at 1.09 eV, but with an ε₂ of 22 that is too damped to count as a plasmon. The lowest zero that is sharp, or has little loss, is the plasmon at 11.95 eV.", "For light polarised along c, the ε₂ of the transitions between bands is already over 1 at 0.3 eV, the lowest energy that is looked at, so no onset is given. A clear window, in which it stays under 1 just above the plasmon, is looked for only where the plasmon lies under 5 eV.", "At 633 nm, by axis, ε is 1.9 + 18i across c and −3.0 + 23i along c. Depending on the polarisation, it reflects 50% across c and 58% along c, a contrast of 8 points.", "The absorption of a small sphere of it in water has no strong, clear peak between 0.5 and 5 eV, but rises to 73 μm² per μm³ by 5 eV. The sphere's plasmon needs ε₁ near −3.5 and a small ε₂.", "From 1.30 eV to 2.41 eV, ε₁ is negative for one polarisation and positive for another. But to count as hyperbolic it has to be larger in size than ε₂ in both, and no such range is 0.05 eV wide. Within that stretch it comes nearest at 2.24 eV, where ε is 1.8 + 17i across c and −5.2 + 19i along c."]}, "run_times": {"this_property": ["r²SCAN single point with independent-particle optics (5 atoms, 512 k-points, 80 bands, k·p interpolation between the k-points): 70 s on 4 vCPUs (AMD EPYC)."]}}